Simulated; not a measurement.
{"formula": "CuRhSiS4", "space_group": "Imma", "property": "surface energy and band edges", "of": {"face": "(1 1 0)", "terminations": ["half a plane of Cu, with 2 S at 1.13 Å beneath it as cut", "half a plane of Cu, with 2 S at 1.13 Å beneath it as cut"]}, "method": {"name": "r²SCAN on a slab, with HSE06 for the band edges that are marked so", "program": "dft", "known_error": "In our tests on ten faces, ionisation energies were on average 0.4 eV off in HSE06 and 0.8 in r²SCAN, and up to 1.1 and 1.7 too low (MgO), and seven faces' affinities 0.3 and 0.4 eV off on average, and up to 0.9 and 1.2; the surface energy is untested."}, "notes": ["The band edges are the crystal's own, and leave out the face's states in the gap, which either side may hold.", "The cut leaves half of one plane on each side, and a face that ends in a whole plane can have very different values.", "The cut breaks 4.2 Cu–S (2.25 to 2.30 Å), 4.2 Rh–S (2.36 Å) and 4.2 Si–S (2.35 Å) bonds per nm², for the two new faces together.", "The slab's two sides end in the same planes, but their atoms may lie differently, so its energy and stress are their means, and any pair of numbers has one for each.", "The slab is bare and stoichiometric. A learned potential (PET-OMat) chose its cut and starting positions, from which r²SCAN relaxed it, with its middle held. A reconstruction may have been missed.", "The remaining notes are on the crystal's structure and ground state.", "r²SCAN puts Cu's and Ag's filled d levels too high, so such a compound's gap is typically 0.6 to 1.1 eV too narrow, and can close."], "caution": "Some of these results are doubtful; see the notes after them.", "structure": {"cell": {"a": 6.84, "b": 6.992, "c": 9.653}, "sites": [["Cu", "4e", 0, 0.25, 0.6198], ["Rh", "4a", 0, 0, 0], ["Si", "4c", 0.25, 0.25, 0.25], ["S", "8h", 0, 0.0198, 0.2444], ["S", "8i", 0.2308, 0.25, 0.0146]], "relaxed_in": "r²SCAN", "starting_structure": "a guess, made by putting other elements into another crystal's structure, and relaxing or resizing it with learned potentials", "slab": {"atoms": 140, "thickness_A": 24.4, "surface_cell": {"a": 6.87, "b": 13.74, "gamma": 90.8}}}, "values": {"mean_surface_energy_J_per_m2": 0.72, "ionisation_energy_eV": [5.64, 5.68], "electron_affinity_eV": [4.56, 4.6], "ionisation_energy_hse06_eV": [6.06, 6.12], "electron_affinity_hse06_eV": [4.26, 4.31], "filled_surface_states_above_valence_top_eV": 0.37, "empty_surface_states_below_conduction_bottom_eV": 0.14, "mean_tensile_surface_stress_averaged_over_directions_N_per_m": 0.6, "outer_atoms_move_out_from_slab_middle_A": [{"Cu": -0.83}, {"Cu": -1.05}]}, "ground_state": {"method": "r²SCAN", "program": "dft", "energy_above_hull_meV_per_atom": 0, "magnetic_order": "none"}, "notes_on_the_results": {"notes": ["Relaxing forms new Cu–Cu bonds of 2.48 Å.", "It moves Cu atoms by up to 1.7 Å, so the values are of a face that has rearranged, and may no longer end as it was cut.", "The band edges in HSE06 rest on its gap for the crystal, of 1.80 eV. In our tests on eight semiconductors of Ru or Ir, HSE06's gaps were 0.3 eV wider than measured on average, and r²SCAN's were the nearer in six.", "Another cut of this face, which the learned potential puts about as low or lower, wasn't calculated to the end or failed a check."]}, "run_times": {"this_property": ["The learned potential PET-OMat, first guess at the structure, which DFT may not use (14 atoms): 9 s on 4 vCPUs (AMD EPYC).", "The learned potential PET-OMat, screening and relaxations of candidate slabs, 3 runs (at most 128 atoms): from 73 s (1 face) to 13 min (12 faces) on 16 vCPUs (AMD EPYC), summing to 16 min.", "r²SCAN single point, 24 runs: from 14 s (42 atoms, 9 k-points, cell with vacuum) to 4.0 min (140 atoms, 15 k-points, cell with vacuum) on 16 vCPUs (AMD EPYC), summing to 27 min.", "r²SCAN single point, 5 runs: from 8 s (14 atoms, 45 k-points) to 28 s (28 atoms, 9 k-points, cell with vacuum) on 4 vCPUs (AMD EPYC), summing to 75 s.", "r²SCAN relaxation in a fixed cell, 10 runs (cell with vacuum): from 16 s (28 atoms, 9 k-points, 5 steps) to 4.2 min (140 atoms, 8 k-points, 6 steps) on 16 vCPUs (AMD EPYC), summing to 13 min.", "r²SCAN single point with band energies, 2 runs (15 k-points, bands at 17 k-points, cell with vacuum): 97 s (84 atoms) and 8.1 min (140 atoms) on 16 vCPUs (AMD EPYC).", "r²SCAN single point with band energies, 2 runs (14 atoms, bands at 1 k-point): 7 s (3×3×3 k-mesh) and 9 s (4×4×4 k-mesh) on 4 vCPUs (AMD EPYC).", "HSE06 single point with band energies (14 atoms, 4×4×4 k-mesh, bands at 1 k-point): 34 s on 16 vCPUs (AMD EPYC).", "HSE06 single point, 4 runs (cell with vacuum): from 83 s (28 atoms, 9 k-points) to 8.9 min (84 atoms, 6 k-points) on 16 vCPUs (AMD EPYC), summing to 17 min.", "Together these used 22 vCPU-hours.", "These runs were for 6 cuts of its faces together."]}}